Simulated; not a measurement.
{"formula": "Li4Pa3PuSe8", "space_group": "R-3m", "property": "effective masses", "method": {"name": "r²SCAN without spin–orbit coupling or phonons, as the bare bands' conductivity masses, averaged over each edge's carriers at 300 K", "program": "The DFT code and BoltzTraP2 26.3.1", "known_error": "Our tests don't cover masses that fail their checks, or that are from a gap under 0.1 eV."}, "notes": ["Carrier masses, by BoltzTraP2 on the DFT code's bands in r²SCAN without spin–orbit coupling, whose gap is 0.08 eV. They are averaged over the carriers in all of a band edge's valleys at 300 K, with one relaxation time. The figures in these notes are only a guide, and aren't given as values.", "Values are capped at 50 mₑ. A heavier mass is only rough, and the interpolation's noise can make it far too light.", "The calculated cell is nearly 8 copies of a smaller one. That folds the bands, so the next band can be the same one, brought from another wavevector.", "In reality an actinide's 5f bands are much changed by spin–orbit coupling and by correlation, which are left out, so the figures for any edge that is made of them are only a rough guide.", "The remaining notes are on the crystal's structure and ground state.", "Few compounds of Pa have been made, so a missing competing phase is likelier than usual.", "A partly filled 5f shell has several states in r²SCAN, and a calculation can end in one that is up to 0.1 eV per atom above the lowest, with another gap and another ranking of the magnetic orders.", "The ground state's moments on protactinium and plutonium are the spins alone, without the orbital moments that spin–orbit coupling brings. The real moments on protactinium and plutonium, and their order, may be quite different, or they may vanish.", "r²SCAN puts the filled 5f levels of protactinium and plutonium too high and the empty ones too low, so the real gap may be much wider than r²SCAN's.", "r²SCAN can choose the wrong magnetic order, or give one to a crystal that really has none."], "caution": "Some of these results are doubtful; see the notes after them.", "values": {"electron_mass_mₑ": null, "hole_mass_mₑ": null}, "structure": {"cell": {"a": 8.058, "c": 20.109}, "sites": [["Li", "3a", 0, 0, 0], ["Li", "9e", 0.5, 0, 0], ["Pa", "9d", 0.5, 0, 0.5], ["Pu", "3b", 0, 0, 0.5], ["Se", "6c", 0, 0, 0.2549], ["Se", "18h", 0.1644, 0.8356, 0.0793]], "relaxed_in": "r²SCAN", "starting_structure": "a calculated one from the Alexandria database"}, "ground_state": {"method": "r²SCAN", "program": "dft", "energy_above_hull_meV_per_atom": 29, "magnetic_order": "antiferromagnetic"}, "notes_on_the_results": {"notes": ["Electrons: 2.15 mₑ in the ab plane and 160 along c, with a harmonic mean of 3.21. Their density-of-states mass, with all bands and valleys, is 6.21 mₑ. At the edge's own wavevector, the next band of its spin lies 0.26 eV higher. Among the states within 0.1 eV of the edge, that vertical distance falls to zero.", "Holes: 1.36 mₑ in the ab plane and 26.5 along c, with a harmonic mean of 1.99. Their density-of-states mass, with all bands and valleys, is 4.27 mₑ. At the edge's own wavevector, the next band of its spin lies 0.24 eV lower. Among the states within 0.1 eV of the edge, that vertical distance falls to about 0.07 eV.", "With a gap under 0.1 eV the masses are unsure, since a slight error in the levels could close it, or change a light mass greatly."]}, "run_times": {"this_property": ["r²SCAN single point with band energies, 6 runs (32 atoms, 338 k-points, spin-polarised): from 7.8 min (bands at 1 k-point) to 19 min (bands at 320 k-points) on 16 vCPUs (Intel Xeon), summing to 83 min.", "BoltzTraP2, band interpolation and Boltzmann transport (32 atoms, 30 bands, 230 irreducible k-points): 7 s on 4 vCPUs (AMD EPYC).", "Together these used 22 vCPU-hours."]}}